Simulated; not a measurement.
{"formula": "Ag2Zn3F8", "space_group": "C2/m", "property": "point defect", "of": {"defect": "Li on Zn's site", "site": ["Zn", "2a", 0, 0, 0]}, "method": {"name": "HSE06 supercell at one k-point, with the atoms held where r²SCAN left them after a search in PBEsol, and corrected for its size", "program": "VASP 6.6.1, with our DFT code for the band gap and the permittivities, and pydefect 0.10.1 for the correction", "known_error": "Only two deep acceptors' levels were checked, which were 0.06 and 0.13 eV deeper than measured; it binds localised holes less deeply than our study in r²SCAN, by up to 2 eV in the widest gaps."}, "notes": ["Charges from +1 to −1 were calculated, in a supercell of 78 atoms whose images lie 10.6 Å apart. There, at one mean-value k-point, away from Γ, VASP relaxed twelve defect structures with PBEsol, and then, with r²SCAN, the best at each charge that the defect held. A relaxation stops, often at its first step in the second functional, once it is predicted to gain under 4 meV more in the first or 8 meV in the second, and that gain is counted. One that runs out of steps may have up to 50 meV left. The size correction (after Kumagai and Oba) uses a static permittivity of 6.9 to 8.3 by axis. Of two sites it is on the one that is lowest at a charge of −1, by 0.15 eV in PBEsol. Its other charges were started only there, and on another site its levels may differ.", "Only the nearest neighbours are listed, so longer bonds may be left out.", "The remaining notes are on the crystal's structure and ground state.", "r²SCAN puts Cu's and Ag's filled d levels too high, so such a compound's gap is typically 1 to 2 eV too narrow, and can close."], "caution": "Some of these results are doubtful; see the notes after them.", "structure": {"cell": {"a": 10.942, "b": 6.244, "c": 5.277, "beta": 92.03}, "sites": [["Ag", "4i", 0.2786, 0, 0.9839], ["Zn", "2a", 0, 0, 0], ["Zn", "4h", 0, 0.2585, 0.5], ["F", "4i", 0.0974, 0, 0.6749], ["F", "4i", 0.3969, 0, 0.3633], ["F", "8j", 0.0988, 0.223, 0.1886]], "relaxed_in": "r²SCAN", "starting_structure": "a calculated one from the Alexandria database"}, "values": {"host_band_gap_eV": 3.6, "stable_charges": [0, -1], "further_charges_may_be_stable": true, "transition_levels": [{"charges": "0/-1", "above_valence_band_eV": 0.86, "below_conduction_band_eV": 2.74}]}, "ground_state": {"method": "r²SCAN", "program": "our DFT code", "energy_above_hull_meV_per_atom": 57, "magnetic_order": "none"}, "notes_on_the_results": {"notes": ["VASP then ran HSE06 on two of the defect's structures and on the perfect cell, with the atoms held. Those are the states that were stable in r²SCAN or might become so, and the hybrid hasn't tested any other charge. The valence-band top is the perfect cell's highest level, moved by r²SCAN's step from its k-point to the true top, and the gap of 3.6 eV is HSE06's by our DFT code.", "As the Fermi level rises through the gap, the defect's charge goes from 0 to −1. (0/−1) lies 0.86 eV above the valence-band top and 2.74 eV below the conduction-band bottom. No positive state was found to be stable in the gap (but no starting structure put a second hole into the first one's distortion).", "Counting from the valence-band top, the study from r²SCAN's energies, in the same gap, has (0/−1) at 2.10 eV. That study's energy at a charge of 0 isn't plain r²SCAN's, whose self-interaction tends to spread a carrier. The trapped hole's energy is taken from its orbital, as calculated in the same structure without that carrier.", "At a charge of −1, it has 6 F at 1.98 to 2.05 Å, where Zn had 6 F at 2.01 to 2.05 Å. At a charge of 0, with one unpaired electron and 63% of the atoms' spin on one Ag, it has 6 F at 1.93 to 2.13 Å, where Zn had 6 F at 2.01 to 2.05 Å.", "With self-interaction taken out, the study in r²SCAN traps a hole 2.10 eV from the valence-band top, at a charge of 0. Methods can differ by half an eV or more on such a carrier, even on one structure.", "HSE06 often makes so wide a gap too narrow, by a few tenths of an eV or, in the widest, by over 2 eV, so levels may lie further from one edge or both than is given, and one just inside the true gap may be missed."]}, "run_times": {"this_property": ["Our DFT code, r²SCAN single point (13 atoms, 50 k-points): 7 s on 4 vCPUs (Intel Xeon).", "Our DFT code, HSE06 single point (13 atoms, 50 k-points): 31 s on 16 vCPUs (AMD EPYC).", "Our DFT code, r²SCAN single point with band energies (13 atoms, 135 k-points, bands at 4 k-points): 11 s on 4 vCPUs (Intel Xeon).", "Our DFT code, r²SCAN DFPT Γ-point phonons, permittivity and Born charges with their ground state (13 atoms, 90 k-points, further k-points of its own for the field's response): 63 s on 16 vCPUs (Intel Xeon).", "pydefect, finite-size charge corrections, 20 runs: 2 to 3 s each on 4 vCPUs, summing to 48 s.", "Its runs, timed or not, include those on the perfect crystal, and the semilocal search for the defect's structures."]}}